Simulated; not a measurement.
{"title": "A matched pair for the selective deposition of Ru: Ru(tmm)(CO)₃, with no inhibitor, on W(110) and on SiO₂", "precursor": "Ru(tmm)(CO)₃ [tricarbonyl(trimethylenemethane)ruthenium]", "co-reactant": "H₂ [hydrogen]", "series": ["Selective deposition: Ru(tmm)(CO)₃ [tricarbonyl(trimethylenemethane)ruthenium], with no inhibitor, on two surfaces. The first is each member in turn, and the second is amorphous SiO₂ with 4.1 OH per nm²", "Selective deposition: each precursor, with no inhibitor, on two surfaces. The first is bare W(110), and the second is amorphous SiO₂ with 4.1 OH per nm²"], "method": "Plane-wave PAW DFT, on periodic slabs. Learned potentials quenched any glass and proposed the poses and paths, and r²SCAN+rVV10 refined the lowest, so it gives the structures, bond lengths and charges. The other functionals' energies are single points on those structures, with hybrids only where the slab has a gap. A lower pose or path may exist, and only a few sorts of first reaction were searched.", "known_errors": "Such calculations failed our test of whether they predict a measured selectivity. A kinetic rule, which we fixed beforehand, turned their energies into a call of growth on one surface, on the other, or with no selectivity. It was right for 22 of 50 published cases (44%), where always saying “no selectivity” is right for 25. Of the 25 selective cases it got 6 and had 3 backwards, and it called 9 of the other 25 selective. Where all the functionals agreed it was right for 19 of 38. On 24 further cases it got 11, as does that same guess. This tests the slabs, the energies and that rule together, and says nothing of any one energy's accuracy. The simpler comparisons of rates that are given here weren't tested themselves, and neither they nor the methods' agreement should be read as a forecast of whether or where a film grows. Each surface is one small, ideal patch, which is taken to stay as it is. A rate is that of the most reactive site that was found, however scarce, so a face with few such sites can seem as reactive as one with many. Steps, grain boundaries, dirt, later reactions, the precursor's decomposition in the gas and the growth of nuclei are left out, so a ratio of first steps' rates isn't a film's selectivity. This method's transition states missed our check against measurements: r²SCAN+rVV10 put 18 of 19, mostly of small molecules on silicon and metals, lower against the gas than experiments do, and was off by 0.38 eV on average (76% of their mean size, or 3.7 decades in a rate at 250 °C), and rev-vdW-DF2 by 0.30 eV (59%). A second check judged r²SCAN+rVV10's mean errors by pass marks that we fixed beforehand. Its measurements are mostly of small molecules, and its desorptions mostly of weakly bound ones, near 200 K. The 55 free-energy barriers to desorption from metals were 22% off, mostly too high, which passes, but is no better than guessing one value for all (rev-vdW-DF2 was 30% off, mostly too low, and misses). Without Au and Ag r²SCAN+rVV10's error is 32%, which would miss. The 31 on bare oxides and graphite were 18% off, which passes (rev-vdW-DF2 was 29% off, and misses). The 20 prefactors of desorption were 1.5 decades off, mostly too high, which only just passes, but is no better than guessing one value for all. The 16 free-energy barriers to a first reaction on metals were 26% off, mostly too low, which misses (rev-vdW-DF2 was 26% off, mostly too low, and misses). The 14 free-energy barriers to a layer's decomposition on metals were 51% off, mostly too high, which misses, and is no better than guessing one value for all (rev-vdW-DF2 was 50% off, and misses). The worst was four times too high, in a perfect layer that left its fragments no free site, and 3 more layers gave no value. The 10 chances that a precursor reacts at a collision were 4.2 decades off, too high in 8, which misses, and is no better than guessing one value for all (rev-vdW-DF2 was 4.0 decades off, too high in 8, and misses). About half of those references are our estimates from the dose that saturates a face, whereas the calculation is for its best site. The 12 chances that H₂ or CH₄ reacts at a collision with a metal were 1.6 decades off, too high in 12, which passes (rev-vdW-DF2 was 1.0 decades off, too high in 10, and passes). The 43 full layers' densities were 27% off, which misses. On metals the outcome was right for 42 of 43 molecules that react on heating, and 18 of 27 that leave whole, which misses. Another 5 of its slowest cases hadn't ended. No rate was checked for a precursor of Mo, Ru or Hf, on a native oxide, or for any precursor on a layer. The SiO₂ slab isn't in its lowest form. The values here count from the slab as it was prepared, unless they say otherwise.", "definitions": "Energies are electronic ones, in eV, with no zero-point term. A binding energy, a top and a reaction energy count from the surface and the molecule apart, and are negative where they lie lower. A reaction's top is its highest saddle, or what stands in for one, and its products may lie higher still. Its barrier is that top above the whole molecule's bound state, as it's given. No barrier was searched between that state and the gas or a path's start, so the desorption barrier is taken as the binding's size. A reaction's values are those of the site where its path was followed, and its product may lie lower at another. A table of the fastest reaction's rates takes each method's own fastest at each temperature. A star marks what is bound to the surface, and ·H a molecule or ligand that has taken up a hydrogen.", "rates": {"about": "Rates are by transition-state theory, from each named method's energies on r²SCAN+rVV10's structures, with a value for each temperature. The spread is the range of the methods' logarithms. rev-vdW-DF2 and optB88-vdW are close kin, so their agreement shows little. Gases are ideal, with their translation, rigid rotation, symmetry number and spin. Calculated vibrations are r²SCAN+rVV10's harmonic ones, of the whole molecule and of the surface's light atoms that it engages. A small imaginary one counts as real, and any under 50 cm⁻¹ is raised to that. Estimated vibrations come from a rule of ours, which turns a gas's rigid motions into soft vibrations and is fitted to calculated ones, so their prefactors are only typical ones. On 919 calculated states, most of them outside that fit, it misses the free energy's thermal part by 12% on average (about 13-fold in a rate at 280 °C), and by far more with bulky ligands, so it's shifted to match a like calculated state where there is one. Where H₂ meets a precursor's fragment, the estimate for a top or an added product is instead the median of the like calculated ones, which misses those by 7% on average. Every site is taken to cover 0.2 nm², to match the calculated one, to ignore its neighbours and to trap each molecule that strikes it while it's empty. Desorption follows from that by detailed balance. “At once” marks a constant over kT/h, about 10¹³ s⁻¹, where this theory fails and no spread is given. A reaction's rate is how fast an unreacted site is converted for good, if that were its only reaction. A product can fall back until its by-product leaves, or until a further step uses it up, which is assumed to take a second. Only the time that a site spends unreacted is counted, so a rate can exceed that step's. An H atom that splits off an arriving molecule on a metal is assumed not to return. The rate includes the wait for a molecule, so it can't exceed the collisions, and methods that all reach that limit may still differ on the barrier. Tunnelling, other conformers and a weakly bound molecule's free gliding are left out, so the spread isn't the whole error. These are single steps on an ideal face, and not rates of growth.", "celsius": [150, 250, 350], "pressures_Pa": {"precursor": 10, "co-reactant": 100}}, "surfaces": {"W(110)": {"is": "bare W(110)", "work_function_eV": {"r²SCAN+rVV10": 4.99}}, "SiO₂": {"is": "amorphous SiO₂ with 4.1 OH per nm²", "note": "This is one patch of 1.5 nm² of one glass, whose sites differ from each other and from other patches'. It has strained small rings, and hollows about 5 Å deep.", "its_form_here": "These are the values of another form of the surface, 0.02 eV below the prepared one in r²SCAN+rVV10, to which it relaxed once a molecule was taken off.", "slab's_band_edges_from_the_vacuum_eV": {"r²SCAN+rVV10": {"highest_filled": -7.92, "lowest_empty": -1.73}, "HSE06-D3(BJ)": {"highest_filled": -8.86, "lowest_empty": -1.55}}}}, "precursor_on_the_clean_surfaces": {"W(110)": {"cell": "1.13 nm², 64 atoms before the gas, 3×3 k-points and 540 eV", "doubts": ["Some of these results are doubtful; see the notes after them."], "whole_molecule": {"held_by": "12 bonds between its C and the face's W, 3 bonds between its Ru and the face's W, 3 bonds between its O and the face's W and 1 bond between its H and the face's W", "shortest_distances_Å": {"its C to the face's W": 2.08, "its Ru to the face's W": 2.59, "its O to the face's W": 2.01}, "its_most_stretched_bond": "Ru–C, by 74%", "bader_charge_of_the_bound_molecule_e": -3.31, "binding_energy_eV": {"r²SCAN+rVV10": -6.13, "rev-vdW-DF2": -5.33, "optB88-vdW": -4.94, "spread": "1.19 eV (19%)"}, "vibrations": "calculated", "desorption": {"log10_prefactor_per_second_at_250_C": 20.8, "log10_rate_constant_per_second": {"r²SCAN+rVV10": [-54.1, -39.7, -30.1], "rev-vdW-DF2": [-44.6, -32.0, -23.6], "optB88-vdW": [-39.9, -28.3, -20.4], "spread": [14.2, 11.4, 9.7]}}}, "fastest_reaction_by_r²SCAN+rVV10_at_250_C": {"equation": "Ru(tmm)(CO)₃ → C₇H₅O₃Ru* + H*, by C–H scission", "sort": "scission of one of its C–H bonds", "lengths_at_its_top_Å": {"C–H, parting": 1.66}, "bader_charge_of_the_gas's_atoms_at_its_end_e": -3.99, "barrier_eV": {"r²SCAN+rVV10": 0.35, "rev-vdW-DF2": 0.33, "optB88-vdW": 0.35, "spread": "0.02 eV (6%)"}, "top_eV": {"r²SCAN+rVV10": -5.78, "rev-vdW-DF2": -5.0, "optB88-vdW": -4.58, "spread": "1.20 eV (21%)"}, "reaction_energy_eV": {"r²SCAN+rVV10": -6.82, "rev-vdW-DF2": -5.94, "optB88-vdW": -5.52, "spread": "1.30 eV (19%)"}, "vibrations": "calculated", "log10_prefactor_per_second_at_250_C": 13.5}, "log10_rate_of_the_fastest_reaction_per_site_per_second": {"r²SCAN+rVV10": [4.2, 4.2, 4.1], "rev-vdW-DF2": [4.2, 4.2, 4.1], "optB88-vdW": [4.2, 4.2, 4.1], "spread": [0.0, 0.0, 0.0]}, "other_reactions": [{"equation": "Ru(tmm)(CO)₃ → Ru(tmm)(CO)₂* + CO*", "doubts": ["Some of these results are doubtful; see the notes after them."], "r²SCAN+rVV10": {"top_eV": -5.73, "reaction_energy_eV": -6.37}, "notes_on_the_results": {"doubts": ["At 250 °C its product mostly falls back.", "Its reaction energy is that of a lower form of the product, to which no way was calculated."]}}, {"equation": "Ru(tmm)(CO)₃ → Ru(CO)₃* + tmm*", "doubts": ["Some of these results are doubtful; see the notes after them."], "r²SCAN+rVV10": {"reaction_energy_eV": -6.42}, "notes_on_the_results": {"doubts": ["One of its bonds parts where no saddle was located, so its saddle is that of another stage.", "Its reaction energy is that of a lower form of the product, to which no way was calculated."]}}], "notes_on_the_results": {"doubts": ["The bound molecule has a bond far longer than in the gas (Ru–C, by 74%), so it's only loosely called whole. Its binding, and the barriers that count from it, are those of a molecule that has already opened or partly come apart."]}}, "SiO₂": {"cell": "1.45 nm², 101 atoms before the gas, 1×1 k-points and 540 eV", "whole_molecule": {"held_by": "1 hydrogen bond between its O and the face's H", "shortest_distances_Å": {"its O to the face's H": 2.04}, "bader_charge_of_the_bound_molecule_e": 0.04, "binding_energy_eV": {"rev-vdW-DF2": -0.73, "optB88-vdW": -1.06, "HSE06-D3(BJ)": -0.93, "ωB97M-V": -0.89}, "vibrations": "calculated", "desorption": {"log10_prefactor_per_second_at_250_C": 17.6, "log10_rate_constant_per_second": {"r²SCAN+rVV10": [8.8, 10.5, 11.6], "rev-vdW-DF2": [10.3, 11.7, 12.7], "optB88-vdW": [6.3, 8.5, 9.9], "HSE06-D3(BJ)": [7.9, 9.8, 11.0], "ωB97M-V": [8.4, 10.2, 11.4], "spread": [4.0, 3.2, 2.8]}}}, "fastest_reaction_by_r²SCAN+rVV10_at_250_C": {"equation": "O–H* + Ru(tmm)(CO)₃ → O–Ru(CO)₃(tmm·H)*", "doubts": ["Some of these results are doubtful; see the notes after them."], "sort": "addition of the face's O–H to its tmm ligand and its Ru", "lengths_at_its_top_Å": {"O–H, parting": 1.51, "H–C, forming": 1.3, "Ru–O, forming": 3.41}, "bader_charge_of_the_gas's_atoms_at_its_end_e": 0.73, "barrier_eV": {"r²SCAN+rVV10": 1.03, "rev-vdW-DF2": 0.96, "optB88-vdW": 0.96, "HSE06-D3(BJ)": 1.05, "ωB97M-V": 1.02, "spread": "0.09 eV (9%)"}, "top_eV": {"r²SCAN+rVV10": 0.17, "rev-vdW-DF2": 0.24, "optB88-vdW": -0.1, "HSE06-D3(BJ)": 0.12, "ωB97M-V": 0.13, "spread": "0.34 eV (200%)"}, "reaction_energy_eV": {"r²SCAN+rVV10": -1.23, "rev-vdW-DF2": -1.05, "optB88-vdW": -1.39, "HSE06-D3(BJ)": -1.19, "ωB97M-V": -1.33, "spread": "0.34 eV (28%)"}, "vibrations": "calculated", "log10_prefactor_per_second_at_250_C": 12.0, "notes_on_the_results": {"doubts": ["By r²SCAN+rVV10 at 250 °C its product mostly falls back, so its rate rests on the assumed further step, and would be higher if that is quicker.", "Its reaction energy is that of a lower form of the product, to which no way was calculated."]}}, "log10_rate_of_the_fastest_reaction_per_site_per_second": {"r²SCAN+rVV10": [-3.4, -3.8, -5.5], "rev-vdW-DF2": [-4.3, -5.5, -6.9], "optB88-vdW": [-0.3, -2.2, -4.2], "HSE06-D3(BJ)": [-2.8, -4.1, -5.8], "ωB97M-V": [-3.0, -3.0]}, "other_reactions": [{"equation": "Ru(tmm)(CO)₃ → Ru(tmm)(CO)₂* + CO", "doubts": ["Some of these results are doubtful; see the notes after them."], "r²SCAN+rVV10": {"top_eV": 1.03, "reaction_energy_with_the_by_product_in_the_gas_eV": 0.93}, "notes_on_the_results": {"doubts": ["Its saddle is very loose, or another motion's."]}}]}}, "co_reactant_on_the_clean_surface": {"W(110)": {"cell": "1.13 nm², 64 atoms before the gas, 3×3 k-points and 510 eV", "doubts": ["Some of these results are doubtful; see the notes after them."], "whole_molecule": {"held_by": "2 bonds between its H and the face's W", "shortest_distances_Å": {"its H to the face's W": 1.87}, "its_most_stretched_bond": "H–H, by 21%", "bader_charge_of_the_bound_molecule_e": -0.18, "binding_energy_eV": {"r²SCAN+rVV10": -0.57, "rev-vdW-DF2": -0.42, "optB88-vdW": -0.35, "spread": "0.22 eV (39%)"}, "vibrations": "calculated", "desorption": {"log10_prefactor_per_second_at_250_C": 14.7, "log10_rate_constant_per_second": {"r²SCAN+rVV10": [8.5, 9.7, 10.5], "rev-vdW-DF2": [10.3, 11.1, 11.7], "optB88-vdW": [11.1, 11.8, 12.3], "spread": [2.6, 2.1, 1.8]}}}, "fastest_reaction_by_r²SCAN+rVV10_at_250_C": {"equation": "H₂ → H* + H*", "sort": "scission of its H–H bond", "lengths_at_its_top_Å": {"H–H, parting": 1.04}, "bader_charge_of_the_gas's_atoms_at_its_end_e": -0.98, "barrier_eV": {"r²SCAN+rVV10": 0.03, "rev-vdW-DF2": 0.04, "optB88-vdW": 0.05, "spread": "0.02 eV"}, "top_eV": {"r²SCAN+rVV10": -0.55, "rev-vdW-DF2": -0.38, "optB88-vdW": -0.3, "spread": "0.25 eV (45%)"}, "reaction_energy_eV": {"r²SCAN+rVV10": -1.77, "rev-vdW-DF2": -1.44, "optB88-vdW": -1.34, "spread": "0.43 eV (24%)"}, "vibrations": "calculated"}, "log10_rate_of_the_fastest_reaction_per_site_per_second": {"r²SCAN+rVV10": [6.3, 6.2, 6.2], "rev-vdW-DF2": [6.3, 6.2, 6.1], "optB88-vdW": [6.2, 6.2, 6.1], "spread": [0.1, 0.0, 0.1]}, "notes_on_the_results": {"doubts": ["The bound molecule has a bond far longer than in the gas (H–H, by 21%), so it's only loosely called whole."]}}}, "comparison": {"about": "These are calculated steps on ideal slabs, and no forecast of whether or where a film grows, even where the methods agree. A rule that we built on such steps called 22 of 50 published cases of selective deposition rightly (44%), where always saying “no selectivity” gets 25. What follows comes from the same states as the rates above. The precursor's uptake is how often an empty site gains it for at least a second. Where the bound molecule stays that long, every collision is assumed to count, less any that a calculated saddle before that state turns back. Otherwise it's the collisions times the chance of its likeliest reaction that leaves its central atom there. It has a range where a product can fall back or carry that atom off, or where the whole molecule, if it ignored its neighbours, would fill most sites but leaves within a second, as the further step that uses that state up takes a second or no time. Where r²SCAN+rVV10 has a by-product leave within that second, its calculated exit is the further step, and gives no range.", "log10_of_the_precursor's_uptake_on_W(110)_over_that_on_SiO₂": {"r²SCAN+rVV10": [7.6, 8.0, "7.0 to 9.6"], "rev-vdW-DF2": [8.5, "7.9 to 9.6", "7.5 to 11.0"], "optB88-vdW": [4.5, "4.7 to 6.4", "4.8 to 8.3"], "spread": [4.0, 3.3, 2.7]}, "at_250_C": "By r²SCAN+rVV10, on W(110) the precursor binds by 6.1 eV and stays, and is assumed to be taken up at every collision, which is an upper limit, as any barrier on its way in is left out. On W(110) its bound state already has a bond far longer than in the gas, and so is partly reacted. On SiO₂ the precursor is taken up by reacting (O–H* + Ru(tmm)(CO)₃ → O–Ru(CO)₃(tmm·H)*), at about 10^-4 s⁻¹. Its calculated uptake is at least tenfold faster on W(110) by all 3 methods."}, "run_times": {"about": "Measured hours of all the calculations that this pair draws on, most of which other records share. A card is a GPU.", "programs": ["dft", "dft", "PET-MAD-S 1.6.0", "dft-python", "simple-dftd3 1.7"], "r²SCAN+rVV10": {"core_hours": 510.07, "card_hours": 0.11}, "rev-vdW-DF2": {"core_hours": 35.28}, "optB88-vdW": {"core_hours": 38.19}, "HSE06-D3(BJ)": {"core_hours": 5.19, "card_hours": 0.09}, "ωB97M-V": {"core_hours": 29.33, "card_hours": 0.23}, "searches, and other runs": {"core_hours": 196.84, "card_hours": 0.19}}}